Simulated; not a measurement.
{"formula": "GaAl4P5", "space_group": "Imm2", "property": "point defect", "of": {"defect": "O on P's site", "site": ["P", "4d", 0, 0.0999, 0.7497]}, "method": {"name": "HSE06 supercell at one k-point, with the atoms held where r²SCAN left them after a search in PBEsol, and corrected for its size", "program": "VASP 6.6.1, with our DFT code for the band gap and the permittivities, and pydefect 0.10.1 for the correction", "known_error": "Twenty donors' levels were 0.13 eV from measured ones on average, but the eight deeper than 0.1 eV were 0.3 off and the worst 1.2."}, "notes": ["Only the nearest neighbours are listed, so longer bonds may be left out.", "The remaining notes are on the crystal's structure and ground state.", "The gap in r²SCAN is typically 20 to 30% too narrow, by our tests."], "caution": "Some of these results are doubtful; see the notes after them.", "values": {"host_band_gap_eV": 2.27, "stable_charges": [1, 0, -1], "transition_levels": [{"charges": "+1/0", "above_valence_band_eV": 1.64, "below_conduction_band_eV": 0.64}, {"charges": "0/-1", "above_valence_band_eV": 1.75, "below_conduction_band_eV": 0.52}]}, "structure": {"cell": {"a": 3.873, "b": 19.354, "c": 5.471}, "sites": [["Ga", "2a", 0, 0, 0], ["Al", "4d", 0, 0.1998, 0.0002], ["Al", "4d", 0, 0.4002, 0], ["P", "2b", 0, 0.5, 0.7497], ["P", "4d", 0, 0.0999, 0.7497], ["P", "4d", 0, 0.3, 0.7502]], "relaxed_in": "r²SCAN", "starting_structure": "a guess, made by putting other elements into another crystal's structure, and relaxing or resizing it with learned potentials"}, "ground_state": {"method": "r²SCAN", "program": "our DFT code", "energy_above_hull_meV_per_atom": 2, "magnetic_order": "none"}, "notes_on_the_results": {"notes": ["Charges from +1 to −1 were calculated, in a supercell of 50 atoms whose images lie 9.5 Å apart. There, at one mean-value k-point, away from Γ, VASP relaxed eleven defect structures with PBEsol, and then, with r²SCAN, the best at each charge that the defect held. A relaxation stops, often at its first step in the second functional, once it is predicted to gain under 4 meV more in the first or 8 meV in the second, and that gain is counted. One that runs out of steps may have up to 50 meV left. The size correction (after Kumagai and Oba) uses a static permittivity of 9.9. Of three sites it is on the one that is lowest at a charge of +1, by 0.32 and 0.34 eV in PBEsol. Its other charges were started only there, and on another site its levels may differ.", "VASP then ran HSE06 on four of the defect's structures and on the perfect cell, with the atoms held. Those are the states that were stable in r²SCAN or might become so, and the hybrid hasn't tested any other charge. The valence-band top is the perfect cell's highest level, moved by r²SCAN's step from its k-point to the true top, and the gap of 2.3 eV is HSE06's by our DFT code.", "As the Fermi level rises through the gap, the defect's charge goes from +1 to 0, then −1. (+1/0) lies 1.64 eV above the valence-band top and 0.64 eV below the conduction-band bottom. (0/−1) lies 1.75 eV above the valence-band top and 0.52 eV below the conduction-band bottom.", "Counting from the valence-band top, the study from r²SCAN's energies, in the same gap, has (+1/0) at 1.42 eV; (0/−1) unsettled at 1.97 eV. That study's energy at a charge of 0 isn't plain r²SCAN's, whose self-interaction tends to spread a carrier. The trapped electron's energy is taken from its orbital, as calculated in the same structure without that carrier. Not all of that study's levels are settled.", "At a charge of +1, it has 3 Al at 1.93 Å, where P had 1 Ga at 2.37 Å and 3 Al at 2.37 Å (of which 1 Ga is now 3.39 Å away), and lies 0.5 Å off the site. At a charge of 0, with one unpaired electron and 53% of the atoms' spin on one Ga, it has 3 Al at 1.91 Å, where P had 1 Ga at 2.37 Å and 3 Al at 2.37 Å (of which 1 Ga is now 3.10 Å away), and lies 0.6 Å off the site. At a charge of −1, it has 3 Al at 1.85 to 1.95 Å, where P had 1 Ga at 2.37 Å and 3 Al at 2.37 Å (of which 1 Ga is now 2.97 Å away), and lies 0.8 Å off the site.", "With self-interaction taken out, the study in r²SCAN traps an electron 0.86 eV from the conduction-band bottom, at a charge of 0. Methods can differ by half an eV or more on such a carrier, even on one structure.", "The charge 0 is stable by only 0.06 eV, which is within this method's error, so it may not be stable at all."]}, "run_times": {"this_property": ["Our DFT code, r²SCAN single point (10 atoms, 48 k-points): 7 s on 4 vCPUs (AMD EPYC).", "Our DFT code, HSE06 single point with band energies (10 atoms, 64 k-points, bands at 2 k-points): 63 s on 16 vCPUs (AMD EPYC).", "Our DFT code, r²SCAN single point with band energies (10 atoms, 144 k-points, bands at 4 k-points): 11 s on 4 vCPUs (AMD EPYC).", "Our DFT code, r²SCAN DFPT Γ-point phonons, permittivity and Born charges with their ground state (10 atoms, 80 k-points, further k-points of its own for the field's response): 35 s on 16 vCPUs (AMD EPYC).", "pydefect, finite-size charge corrections, 15 runs: 2 to 3 s each on 4 vCPUs, summing to 33 s.", "Its runs, timed or not, include those on the perfect crystal, and the semilocal search for the defect's structures."]}}